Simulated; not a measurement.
{"material": "amorphous Lu₀.₇Ba₀.₃O₁.₃₅ on 4H-SiC", "family": "amorphous insulators on GaN and silicon carbide", "design": {"channel": "4H-SiC", "host": "Lu", "guest": "Ba", "share": 0.3, "nitrogen": 0}, "what": "one periodic stack of amorphous Lu₀.₇Ba₀.₃O₁.₃₅ and 4H-SiC(0001), with two interfaces", "formula": "Ba12Lu28C120H24O66Si120", "method": "Quenched from the melt with the learned potential PET-MAD, and partly relaxed in r²SCAN with the channel's inner planes held. The barriers use this stack's line-up, HSE06 edges for the channel, and dielectric-dependent PBE0 edges for the vibrating glass. The channel is two mirrored halves, whose backs are capped with hydrogen and face each other across a gap.", "check_against_measurements": {"summary": "Barriers for holes were compared with 18 photoemission values from three groups, mostly of simple oxides on GaN. A change of insulator within one group's values was 0.63 eV off, against 1.03 eV for predicting no change, but among the metal oxides alone it was hardly better than predicting no change. Barriers for electrons failed the same check (1.6 eV off, no better than no change), and oxynitrides, the interface's own dipole and the other properties are unchecked.", "properties": {"barrier for holes": {"bar": "missed, with an error in a change of 0.63 eV, where 0.5 was allowed and predicting no change gives 1.03", "least_change_taken_as_resolved": "0.65 eV"}}, "failed": {"barrier for electrons": "an error in a change of 1.63 eV, against a bar of 0.50 and 1.60 for predicting no change"}}, "known_limit": "Against 12 measured cases on GaN and SiC, ten of this method's conduction edges were within about 0.8 eV, as often high as low. MgO's was about 3 eV too low, and that of an oxide of Al and Ti 1.5 eV too high. So a change in the barrier for electrons between insulators was no better than predicting none.", "caveats": ["By our own rule, a cell is partly crystallised if its cations' strongest Bragg peak is over half a perfect crystal's. Glassy ones have 0.15 to 0.4 of it, and some lie between.", "The hybrid's gaps of these glasses can miss those of real films by about 2 eV either way. Silica's is 9.9 eV against a measured 8.9 (Afanas'ev and Stesmans, 2000), and MgO's barriers on GaN are 2.3 eV for holes and 0.1 for electrons, against a measured 1.2 and 2.8 (Supardan and colleagues, 2019)."], "quench_ps": 13.8, "partly_crystallised": false, "strongest_bragg_peak_of_the_cations": 0.219, "barriers_ev": {"electrons": -0.02, "holes": 2.182}, "r2scan_gap_at_one_k_point_ev": 1.733, "largest_force_left_ev_angstrom": 0.356, "structure_from_learned_potential": {"lattice_angstrom": [[9.228, 5.328, 0.0], [-9.228, 5.328, 0.0], [0.0, 0.0, 47.871]], "sites_fractional": [["Si", 0.9982, 0.5034, 0.5745], ["Si", 0.1655, 0.8373, 0.5726], ["Si", 0.0008, 0.0082, 0.5723], ["Si", 0.1755, 0.3386, 0.5749], ["Si", 0.3299, 0.6679, 0.5737], ["Si", 0.3362, 0.1723, 0.5721], ["Si", 0.4991, 0.5025, 0.5735], ["Si", 0.6688, 0.8387, 0.5631], ["Si", 0.5038, 0.0067, 0.573], ["Si", 0.6679, 0.3389, 0.5732], ["Si", 0.8356, 0.6742, 0.5731], ["Si", 0.8343, 0.1746, 0.5731], ["C", 0.1653, 0.6696, 0.56], ["C", 0.3351, 0.0024, 0.5598], ["C", 0.1686, 0.1709, 0.5593], ["C", 0.3357, 0.5057, 0.5598], ["C", 0.4992, 0.8365, 0.5599], ["C", 0.5024, 0.3389, 0.5592], ["C", 0.6674, 0.6695, 0.5593], ["C", 0.8344, 0.0074, 0.5585], ["C", 0.6675, 0.1717, 0.5593], ["C", 0.8341, 0.5059, 0.56], ["C", 0.0003, 0.8392, 0.5594], ["C", 0.0046, 0.3385, 0.561], ["Si", 0.1657, 0.6663, 0.5204], ["Si", 0.3336, 0.0006, 0.5201], ["Si", 0.1673, 0.1677, 0.5201], ["Si", 0.3328, 0.5001, 0.5204], ["Si", 0.4986, 0.8336, 0.5192], ["Si", 0.5002, 0.3341, 0.52], ["Si", 0.6666, 0.6656, 0.5191], ["Si", 0.8345, 0.0024, 0.5188], ["Si", 0.6667, 0.1681, 0.52], ["Si", 0.8338, 0.5009, 0.5204], ["Si", 0.0005, 0.8342, 0.52], ["Si", 0.0013, 0.3349, 0.5209], ["C", 0.1667, 0.5, 0.5068], ["C", 0.3333, 0.8333, 0.5068], ["C", 0.1667, 1.0, 0.5068], ["C", 0.3333, 0.3333, 0.5068], ["C", 0.5, 0.6667, 0.5068], ["C", 0.5, 0.1667, 0.5068], ["C", 0.6667, 0.5, 0.5068], ["C", 0.8333, 0.8333, 0.5068], ["C", 0.6667, 1.0, 0.5068], ["C", 0.8333, 0.3333, 0.5068], ["C", 0.0, 0.6667, 0.5068], ["C", 0.0, 0.1667, 0.5068], ["Si", 0.1667, 0.5, 0.4673], ["Si", 0.3333, 0.8333, 0.4673], ["Si", 0.1667, 1.0, 0.4673], ["Si", 0.3333, 0.3333, 0.4673], ["Si", 0.5, 0.6667, 0.4673], ["Si", 0.5, 0.1667, 0.4673], ["Si", 0.6667, 0.5, 0.4673], ["Si", 0.8333, 0.8333, 0.4673], ["Si", 0.6667, 1.0, 0.4673], ["Si", 0.8333, 0.3333, 0.4673], ["Si", 0.0, 0.6667, 0.4673], ["Si", 0.0, 0.1667, 0.4673], ["C", 0.1667, 0.6667, 0.4541], ["C", 0.3333, 0.0, 0.4541], ["C", 0.1667, 0.1667, 0.4541], ["C", 0.3333, 0.5, 0.4541], ["C", 0.5, 0.8333, 0.4541], ["C", 0.5, 0.3333, 0.4541], ["C", 0.6667, 0.6667, 0.4541], ["C", 0.8333, 0.0, 0.4541], ["C", 0.6667, 0.1667, 0.4541], ["C", 0.8333, 0.5, 0.4541], ["C", 0.0, 0.8333, 0.4541], ["C", 0.0, 0.3333, 0.4541], ["Si", 0.1667, 0.6667, 0.4147], ["Si", 0.3333, 0.0, 0.4147], ["Si", 0.1667, 0.1667, 0.4147], ["Si", 0.3333, 0.5, 0.4147], ["Si", 0.5, 0.8333, 0.4147], ["Si", 0.5, 0.3333, 0.4147], ["Si", 0.6667, 0.6667, 0.4147], ["Si", 0.8333, 0.0, 0.4147], ["Si", 0.6667, 0.1667, 0.4147], ["Si", 0.8333, 0.5, 0.4147], ["Si", 0.0, 0.8333, 0.4147], ["Si", 0.0, 0.3333, 0.4147], ["C", 1.0, 0.5, 0.4016], ["C", 0.1667, 0.8333, 0.4016], ["C", 0.0, 0.0, 0.4016], ["C", 0.1667, 0.3333, 0.4016], ["C", 0.3333, 0.6667, 0.4016], ["C", 0.3333, 0.1667, 0.4016], ["C", 0.5, 0.5, 0.4016], ["C", 0.6667, 0.8333, 0.4016], ["C", 0.5, 1.0, 0.4016], ["C", 0.6667, 0.3333, 0.4016], ["C", 0.8333, 0.6667, 0.4016], ["C", 0.8333, 0.1667, 0.4016], ["Si", 1.0, 0.5, 0.3621], ["Si", 0.1667, 0.8333, 0.3621], ["Si", 0.0, 0.0, 0.3621], ["Si", 0.1667, 0.3333, 0.3621], ["Si", 0.3333, 0.6667, 0.3621], ["Si", 0.3333, 0.1667, 0.3621], ["Si", 0.5, 0.5, 0.3621], ["Si", 0.6667, 0.8333, 0.3621], ["Si", 0.5, 1.0, 0.3621], ["Si", 0.6667, 0.3333, 0.3621], ["Si", 0.8333, 0.6667, 0.3621], ["Si", 0.8333, 0.1667, 0.3621], ["C", 0.1667, 0.6667, 0.3489], ["C", 0.3333, 0.0, 0.3489], ["C", 0.1667, 0.1667, 0.3489], ["C", 0.3333, 0.5, 0.3489], ["C", 0.5, 0.8333, 0.3489], ["C", 0.5, 0.3333, 0.3489], ["C", 0.6667, 0.6667, 0.3489], ["C", 0.8333, 0.0, 0.3489], ["C", 0.6667, 0.1667, 0.3489], ["C", 0.8333, 0.5, 0.3489], ["C", 0.0, 0.8333, 0.3489], ["C", 0.0, 0.3333, 0.3489], ["H", 0.1667, 0.6667, 0.3265], ["H", 0.3333, 0.0, 0.3265], ["H", 0.1667, 0.1667, 0.3265], ["H", 0.3333, 0.5, 0.3265], ["H", 0.5, 0.8333, 0.3265], ["H", 0.5, 0.3333, 0.3265], ["H", 0.6667, 0.6667, 0.3265], ["H", 0.8333, 0.0, 0.3265], ["H", 0.6667, 0.1667, 0.3265], ["H", 0.8333, 0.5, 0.3265], ["H", 0.0, 0.8333, 0.3265], ["H", 0.0, 0.3333, 0.3265], ["Si", 0.0003, 0.5019, 0.9999], ["Si", 0.1663, 0.8335, 0.9981], ["Si", 0.9996, 0.001, 0.9984], ["Si", 0.1689, 0.334, 0.9999], ["Si", 0.3345, 0.6646, 0.0007], ["Si", 0.334, 0.1646, 0.0006], ["Si", 0.4983, 0.494, 0.0006], ["Si", 0.6678, 0.8351, 0.9995], ["Si", 0.4987, 0.9978, 0.9992], ["Si", 0.6576, 0.3255, 0.0019], ["Si", 0.8303, 0.6664, 0.9992], ["Si", 0.8372, 0.1758, 0.9993], ["C", 0.1676, 0.6681, 0.0124], ["C", 0.3326, 0.9975, 0.0128], ["C", 0.1661, 0.1654, 0.0127], ["C", 0.334, 0.4989, 0.0135], ["C", 0.5005, 0.8331, 0.0128], ["C", 0.4963, 0.3303, 0.0147], ["C", 0.6651, 0.6664, 0.0128], ["C", 0.8343, 0.0031, 0.0118], ["C", 0.6648, 0.1631, 0.0133], ["C", 0.8297, 0.4975, 0.0124], ["C", 0.9992, 0.8332, 0.0117], ["C", 0.0042, 0.3378, 0.0132], ["Si", 0.1668, 0.6671, 0.0523], ["Si", 0.3331, 0.9992, 0.0523], ["Si", 0.1662, 0.1662, 0.0523], ["Si", 0.3333, 0.4997, 0.0528], ["Si", 0.5003, 0.8336, 0.0525], ["Si", 0.4991, 0.3328, 0.0533], ["Si", 0.6665, 0.6668, 0.0524], ["Si", 0.8337, 0.0006, 0.0519], ["Si", 0.6662, 0.1655, 0.0526], ["Si", 0.8328, 0.4997, 0.0523], ["Si", 0.0001, 0.8335, 0.0519], ["Si", 0.0009, 0.3342, 0.0525], ["C", 0.1667, 0.5, 0.0656], ["C", 0.3333, 0.8333, 0.0656], ["C", 0.1667, 1.0, 0.0656], ["C", 0.3333, 0.3333, 0.0656], ["C", 0.5, 0.6667, 0.0656], ["C", 0.5, 0.1667, 0.0656], ["C", 0.6667, 0.5, 0.0656], ["C", 0.8333, 0.8333, 0.0656], ["C", 0.6667, 1.0, 0.0656], ["C", 0.8333, 0.3333, 0.0656], ["C", 0.0, 0.6667, 0.0656], ["C", 0.0, 0.1667, 0.0656], ["Si", 0.1667, 0.5, 0.1052], ["Si", 0.3333, 0.8333, 0.1052], ["Si", 0.1667, 1.0, 0.1052], ["Si", 0.3333, 0.3333, 0.1052], ["Si", 0.5, 0.6667, 0.1052], ["Si", 0.5, 0.1667, 0.1052], ["Si", 0.6667, 0.5, 0.1052], ["Si", 0.8333, 0.8333, 0.1052], ["Si", 0.6667, 1.0, 0.1052], ["Si", 0.8333, 0.3333, 0.1052], ["Si", 0.0, 0.6667, 0.1052], ["Si", 0.0, 0.1667, 0.1052], ["C", 0.1667, 0.6667, 0.1184], ["C", 0.3333, 0.0, 0.1184], ["C", 0.1667, 0.1667, 0.1184], ["C", 0.3333, 0.5, 0.1184], ["C", 0.5, 0.8333, 0.1184], ["C", 0.5, 0.3333, 0.1184], ["C", 0.6667, 0.6667, 0.1184], ["C", 0.8333, 0.0, 0.1184], ["C", 0.6667, 0.1667, 0.1184], ["C", 0.8333, 0.5, 0.1184], ["C", 0.0, 0.8333, 0.1184], ["C", 0.0, 0.3333, 0.1184], ["Si", 0.1667, 0.6667, 0.1578], ["Si", 0.3333, 0.0, 0.1578], ["Si", 0.1667, 0.1667, 0.1578], ["Si", 0.3333, 0.5, 0.1578], ["Si", 0.5, 0.8333, 0.1578], ["Si", 0.5, 0.3333, 0.1578], ["Si", 0.6667, 0.6667, 0.1578], ["Si", 0.8333, 0.0, 0.1578], ["Si", 0.6667, 0.1667, 0.1578], ["Si", 0.8333, 0.5, 0.1578], ["Si", 0.0, 0.8333, 0.1578], ["Si", 0.0, 0.3333, 0.1578], ["C", 1.0, 0.5, 0.1708], ["C", 0.1667, 0.8333, 0.1708], ["C", 0.0, 0.0, 0.1708], ["C", 0.1667, 0.3333, 0.1708], ["C", 0.3333, 0.6667, 0.1708], ["C", 0.3333, 0.1667, 0.1708], ["C", 0.5, 0.5, 0.1708], ["C", 0.6667, 0.8333, 0.1708], ["C", 0.5, 1.0, 0.1708], ["C", 0.6667, 0.3333, 0.1708], ["C", 0.8333, 0.6667, 0.1708], ["C", 0.8333, 0.1667, 0.1708], ["Si", 1.0, 0.5, 0.2104], ["Si", 0.1667, 0.8333, 0.2104], ["Si", 0.0, 0.0, 0.2104], ["Si", 0.1667, 0.3333, 0.2104], ["Si", 0.3333, 0.6667, 0.2104], ["Si", 0.3333, 0.1667, 0.2104], ["Si", 0.5, 0.5, 0.2104], ["Si", 0.6667, 0.8333, 0.2104], ["Si", 0.5, 1.0, 0.2104], ["Si", 0.6667, 0.3333, 0.2104], ["Si", 0.8333, 0.6667, 0.2104], ["Si", 0.8333, 0.1667, 0.2104], ["C", 0.1667, 0.6667, 0.2236], ["C", 0.3333, 0.0, 0.2236], ["C", 0.1667, 0.1667, 0.2236], ["C", 0.3333, 0.5, 0.2236], ["C", 0.5, 0.8333, 0.2236], ["C", 0.5, 0.3333, 0.2236], ["C", 0.6667, 0.6667, 0.2236], ["C", 0.8333, 0.0, 0.2236], ["C", 0.6667, 0.1667, 0.2236], ["C", 0.8333, 0.5, 0.2236], ["C", 0.0, 0.8333, 0.2236], ["C", 0.0, 0.3333, 0.2236], ["H", 0.1667, 0.6667, 0.2459], ["H", 0.3333, 0.0, 0.2459], ["H", 0.1667, 0.1667, 0.2459], ["H", 0.3333, 0.5, 0.2459], ["H", 0.5, 0.8333, 0.2459], ["H", 0.5, 0.3333, 0.2459], ["H", 0.6667, 0.6667, 0.2459], ["H", 0.8333, 0.0, 0.2459], ["H", 0.6667, 0.1667, 0.2459], ["H", 0.8333, 0.5, 0.2459], ["H", 0.0, 0.8333, 0.2459], ["H", 0.0, 0.3333, 0.2459], ["Ba", 0.9019, 0.7596, 0.7446], ["Lu", 0.5803, 0.3126, 0.6909], ["O", 0.1702, 0.7849, 0.7207], ["O", 0.1584, 0.8417, 0.6071], ["O", 0.4683, 0.9697, 0.907], ["Ba", 0.0247, 0.2469, 0.6459], ["O", 0.8172, 0.5789, 0.9076], ["O", 0.1707, 0.8335, 0.9637], ["O", 0.6314, 0.3093, 0.968], ["Lu", 0.1923, 0.2635, 0.7194], ["O", 0.517, 0.2046, 0.7309], ["O", 0.1599, 0.6052, 0.7887], ["O", 0.7799, 0.3466, 0.6665], ["Lu", 0.1424, 0.6315, 0.8671], ["Lu", 0.6775, 0.1697, 0.6368], ["O", 0.8303, 0.6878, 0.6071], ["O", 0.3795, 0.3489, 0.69], ["O", 0.4825, 0.5391, 0.747], ["O", 0.1314, 0.2823, 0.7652], ["Lu", 0.3199, 0.81, 0.937], ["O", 0.303, 0.119, 0.9082], ["O", 0.7503, 0.5677, 0.7808], ["O", 0.6754, 0.3414, 0.6072], ["Lu", 0.8074, 0.9805, 0.6944], ["O", 0.9914, 0.6925, 0.6568], ["O", 0.8477, 0.2063, 0.9663], ["O", 0.9967, 0.5126, 0.9655], ["O", 0.9902, 0.509, 0.6086], ["Lu", 0.9165, 0.1594, 0.786], ["Ba", 0.1926, 0.0942, 0.7935], ["Lu", 0.5978, 0.8051, 0.7561], ["Lu", 0.8008, 0.4693, 0.9459], ["O", 0.6488, 0.3774, 0.842], ["Lu", 0.1805, 0.1688, 0.9405], ["O", 0.4678, 0.8644, 0.7327], ["Lu", 0.2722, 0.5184, 0.7662], ["O", 0.7109, 0.7921, 0.7206], ["O", 0.2026, 0.342, 0.6082], ["Ba", 0.9653, 0.4509, 0.7069], ["O", 0.3318, 0.6473, 0.8504], ["Ba", 0.8083, 0.1242, 0.8537], ["O", 0.4569, 0.3031, 0.7926], ["Ba", 0.7661, 0.0457, 0.9282], ["O", 0.4908, 0.9803, 0.8469], ["O", 0.0638, 0.2008, 0.9072], ["Ba", 0.5752, 0.5596, 0.8178], ["O", 0.2916, 0.8504, 0.6654], ["Ba", 0.1015, 0.4373, 0.9278], ["O", 0.9502, 0.4293, 0.8655], ["Lu", 0.5261, 0.1753, 0.8176], ["Lu", 0.4912, 0.1525, 0.9356], ["O", 0.7101, 0.5047, 0.7177], ["O", 0.1844, 0.051, 0.7266], ["O", 0.4884, 0.7036, 0.6781], ["O", 0.6628, 0.8321, 0.9647], ["Ba", 0.2181, 0.2722, 0.8631], ["Lu", 0.5781, 0.4064, 0.7552], ["Lu", 0.5142, 0.6485, 0.9434], ["Lu", 0.7975, 0.5168, 0.6381], ["O", 0.5096, 0.0046, 0.6073], ["O", 0.7226, 0.0275, 0.6596], ["Ba", 0.9806, 0.8249, 0.9232], ["Lu", 0.9875, 0.872, 0.6344], ["O", 0.4908, 0.9915, 0.9644], ["O", 0.3252, 0.1318, 0.8426], ["Lu", 0.3156, 0.7097, 0.6987], ["O", 0.7021, 0.8818, 0.8818], ["O", 0.6986, 0.2777, 0.9144], ["O", 0.0045, 0.0074, 0.9638], ["Lu", 0.4094, 0.3419, 0.6387], ["O", 0.9862, 0.1911, 0.7028], ["O", 0.1504, 0.5281, 0.6697], ["O", 0.0165, 0.1596, 0.8238], ["O", 0.1764, 0.7672, 0.9013], ["O", 0.331, 0.6807, 0.6074], ["O", 0.5086, 0.5086, 0.6071], ["Lu", 0.5592, 0.5827, 0.7001], ["O", 0.1688, 0.7943, 0.8416], ["Lu", 0.1601, 0.6569, 0.6372], ["O", 0.7599, 0.211, 0.8033], ["Lu", 0.329, 0.7848, 0.8111], ["O", 0.1833, 0.0484, 0.6533], ["O", 0.3437, 0.6619, 0.966], ["Lu", 0.7572, 0.4129, 0.8797], ["O", 0.2243, 0.51, 0.7245], ["O", 0.3836, 0.6625, 0.912], ["O", 0.1789, 0.3342, 0.9655], ["O", 0.8278, 0.1727, 0.6066], ["Ba", 0.5829, 0.7746, 0.6321], ["Lu", 0.3626, 0.9847, 0.7421], ["O", 0.6164, 0.5026, 0.6604], ["Lu", 0.3361, 0.0079, 0.6332], ["O", 0.3474, 0.1785, 0.6056], ["Lu", 0.4903, 0.8164, 0.8777], ["O", 0.9803, 0.0134, 0.6054], ["O", 0.9178, 0.8904, 0.6755], ["O", 0.4932, 0.1934, 0.6536], ["O", 0.3709, 0.9815, 0.7871], ["O", 0.4926, 0.4813, 0.9665], ["Ba", 0.9075, 0.4954, 0.8079], ["O", 0.459, 0.7012, 0.7913], ["Lu", 0.1299, 0.9049, 0.6891], ["Lu", 0.3161, 0.9836, 0.8726], ["O", 0.8108, 0.9493, 0.7722], ["O", 0.3405, 0.1628, 0.9664], ["O", 0.8226, 0.6605, 0.9649]]}, "structure_after_r2scan": {"lattice_angstrom": [[9.228, 5.328, 0.0], [-9.228, 5.328, 0.0], [0.0, 0.0, 47.871]], "sites_fractional": [["Si", 0.9979, 0.4995, 0.5741], ["Si", 0.1659, 0.8324, 0.5727], ["Si", 0.0008, 0.0032, 0.5726], ["Si", 0.1724, 0.3359, 0.5745], ["Si", 0.3317, 0.6648, 0.5734], ["Si", 0.3347, 0.167, 0.5727], ["Si", 0.4969, 0.4969, 0.5736], ["Si", 0.6688, 0.8357, 0.5636], ["Si", 0.505, 0.0027, 0.5728], ["Si", 0.6666, 0.3343, 0.5737], ["Si", 0.8345, 0.6686, 0.5734], ["Si", 0.8365, 0.1721, 0.5728], ["C", 0.1657, 0.6659, 0.56], ["C", 0.335, 0.9989, 0.56], ["C", 0.1679, 0.1675, 0.5597], ["C", 0.3353, 0.5021, 0.5596], ["C", 0.4997, 0.8335, 0.5593], ["C", 0.501, 0.334, 0.5596], ["C", 0.6665, 0.6661, 0.5599], ["C", 0.8351, 0.0039, 0.5587], ["C", 0.6685, 0.169, 0.5596], ["C", 0.8328, 0.5015, 0.5601], ["C", 1.0, 0.8347, 0.5598], ["C", 0.0037, 0.3361, 0.5603], ["Si", 0.1658, 0.6655, 0.5204], ["Si", 0.3336, 0.0001, 0.5203], ["Si", 0.1672, 0.167, 0.5204], ["Si", 0.3328, 0.4995, 0.5204], ["Si", 0.4989, 0.8331, 0.5191], ["Si", 0.4997, 0.3332, 0.5203], ["Si", 0.6663, 0.6653, 0.5193], ["Si", 0.8345, 0.0017, 0.5189], ["Si", 0.6669, 0.1679, 0.5202], ["Si", 0.8336, 0.5002, 0.5205], ["Si", 0.0006, 0.8334, 0.5203], ["Si", 0.001, 0.3345, 0.5207], ["C", 0.1667, 0.5, 0.5068], ["C", 0.3333, 0.8333, 0.5068], ["C", 0.1667, 1.0, 0.5068], ["C", 0.3333, 0.3333, 0.5068], ["C", 0.5, 0.6667, 0.5068], ["C", 0.5, 0.1667, 0.5068], ["C", 0.6667, 0.5, 0.5068], ["C", 0.8333, 0.8333, 0.5068], ["C", 0.6667, 1.0, 0.5068], ["C", 0.8333, 0.3333, 0.5068], ["C", 0.0, 0.6667, 0.5068], ["C", 0.0, 0.1667, 0.5068], ["Si", 0.1667, 0.5, 0.4673], ["Si", 0.3333, 0.8333, 0.4673], ["Si", 0.1667, 1.0, 0.4673], ["Si", 0.3333, 0.3333, 0.4673], ["Si", 0.5, 0.6667, 0.4673], ["Si", 0.5, 0.1667, 0.4673], ["Si", 0.6667, 0.5, 0.4673], ["Si", 0.8333, 0.8333, 0.4673], ["Si", 0.6667, 1.0, 0.4673], ["Si", 0.8333, 0.3333, 0.4673], ["Si", 0.0, 0.6667, 0.4673], ["Si", 0.0, 0.1667, 0.4673], ["C", 0.1667, 0.6667, 0.4541], ["C", 0.3333, 0.0, 0.4541], ["C", 0.1667, 0.1667, 0.4541], ["C", 0.3333, 0.5, 0.4541], ["C", 0.5, 0.8333, 0.4541], ["C", 0.5, 0.3333, 0.4541], ["C", 0.6667, 0.6667, 0.4541], ["C", 0.8333, 0.0, 0.4541], ["C", 0.6667, 0.1667, 0.4541], ["C", 0.8333, 0.5, 0.4541], ["C", 0.0, 0.8333, 0.4541], ["C", 0.0, 0.3333, 0.4541], ["Si", 0.1667, 0.6667, 0.4147], ["Si", 0.3333, 0.0, 0.4147], ["Si", 0.1667, 0.1667, 0.4147], ["Si", 0.3333, 0.5, 0.4147], ["Si", 0.5, 0.8333, 0.4147], ["Si", 0.5, 0.3333, 0.4147], ["Si", 0.6667, 0.6667, 0.4147], ["Si", 0.8333, 0.0, 0.4147], ["Si", 0.6667, 0.1667, 0.4147], ["Si", 0.8333, 0.5, 0.4147], ["Si", 0.0, 0.8333, 0.4147], ["Si", 0.0, 0.3333, 0.4147], ["C", 1.0, 0.5, 0.4016], ["C", 0.1667, 0.8333, 0.4016], ["C", 0.0, 0.0, 0.4016], ["C", 0.1667, 0.3333, 0.4016], ["C", 0.3333, 0.6667, 0.4016], ["C", 0.3333, 0.1667, 0.4016], ["C", 0.5, 0.5, 0.4016], ["C", 0.6667, 0.8333, 0.4016], ["C", 0.5, 1.0, 0.4016], ["C", 0.6667, 0.3333, 0.4016], ["C", 0.8333, 0.6667, 0.4016], ["C", 0.8333, 0.1667, 0.4016], ["Si", 1.0, 0.5, 0.3621], ["Si", 0.1667, 0.8333, 0.3621], ["Si", 0.0, 0.0, 0.3621], ["Si", 0.1667, 0.3333, 0.3621], ["Si", 0.3333, 0.6667, 0.3621], ["Si", 0.3333, 0.1667, 0.3621], ["Si", 0.5, 0.5, 0.3621], ["Si", 0.6667, 0.8333, 0.3621], ["Si", 0.5, 1.0, 0.3621], ["Si", 0.6667, 0.3333, 0.3621], ["Si", 0.8333, 0.6667, 0.3621], ["Si", 0.8333, 0.1667, 0.3621], ["C", 0.1667, 0.6667, 0.3489], ["C", 0.3333, 0.0, 0.3489], ["C", 0.1667, 0.1667, 0.3489], ["C", 0.3333, 0.5, 0.3489], ["C", 0.5, 0.8333, 0.3489], ["C", 0.5, 0.3333, 0.3489], ["C", 0.6667, 0.6667, 0.3489], ["C", 0.8333, 0.0, 0.3489], ["C", 0.6667, 0.1667, 0.3489], ["C", 0.8333, 0.5, 0.3489], ["C", 0.0, 0.8333, 0.3489], ["C", 0.0, 0.3333, 0.3489], ["H", 0.1667, 0.6667, 0.3265], ["H", 0.3333, 0.0, 0.3265], ["H", 0.1667, 0.1667, 0.3265], ["H", 0.3333, 0.5, 0.3265], ["H", 0.5, 0.8333, 0.3265], ["H", 0.5, 0.3333, 0.3265], ["H", 0.6667, 0.6667, 0.3265], ["H", 0.8333, 0.0, 0.3265], ["H", 0.6667, 0.1667, 0.3265], ["H", 0.8333, 0.5, 0.3265], ["H", 0.0, 0.8333, 0.3265], ["H", 0.0, 0.3333, 0.3265], ["Si", 0.0002, 0.5018, 0.9998], ["Si", 0.1647, 0.8338, 0.9987], ["Si", 0.9971, 0.9972, 0.9987], ["Si", 0.1692, 0.3314, 0.9995], ["Si", 0.3325, 0.6634, 0.0007], ["Si", 0.3344, 0.164, 0.0006], ["Si", 0.4995, 0.4956, 1.0], ["Si", 0.664, 0.8306, 0.9998], ["Si", 0.4969, 0.9955, 0.9996], ["Si", 0.6576, 0.3246, 0.0017], ["Si", 0.8307, 0.6673, 0.9995], ["Si", 0.8376, 0.1737, 0.9996], ["C", 0.1667, 0.6675, 0.0125], ["C", 0.3323, 0.9974, 0.0131], ["C", 0.1653, 0.1632, 0.0125], ["C", 0.3337, 0.4978, 0.013], ["C", 0.4985, 0.8311, 0.013], ["C", 0.4968, 0.331, 0.0142], ["C", 0.6649, 0.6651, 0.013], ["C", 0.832, 0.0003, 0.0118], ["C", 0.6648, 0.1621, 0.0131], ["C", 0.8294, 0.4969, 0.0123], ["C", 0.9982, 0.8322, 0.0124], ["C", 0.0048, 0.3371, 0.013], ["Si", 0.1667, 0.6669, 0.0522], ["Si", 0.333, 0.9992, 0.0524], ["Si", 0.1661, 0.1657, 0.0522], ["Si", 0.3332, 0.4994, 0.0525], ["Si", 0.4998, 0.8332, 0.0525], ["Si", 0.4991, 0.333, 0.0531], ["Si", 0.6663, 0.6664, 0.0524], ["Si", 0.8331, 0.9999, 0.0519], ["Si", 0.666, 0.1652, 0.0525], ["Si", 0.8325, 0.4995, 0.0523], ["Si", 0.9998, 0.8333, 0.0521], ["Si", 0.0013, 0.3343, 0.0524], ["C", 0.1667, 0.5, 0.0656], ["C", 0.3333, 0.8333, 0.0656], ["C", 0.1667, 1.0, 0.0656], ["C", 0.3333, 0.3333, 0.0656], ["C", 0.5, 0.6667, 0.0656], ["C", 0.5, 0.1667, 0.0656], ["C", 0.6667, 0.5, 0.0656], ["C", 0.8333, 0.8333, 0.0656], ["C", 0.6667, 1.0, 0.0656], ["C", 0.8333, 0.3333, 0.0656], ["C", 0.0, 0.6667, 0.0656], ["C", 0.0, 0.1667, 0.0656], ["Si", 0.1667, 0.5, 0.1052], ["Si", 0.3333, 0.8333, 0.1052], ["Si", 0.1667, 1.0, 0.1052], ["Si", 0.3333, 0.3333, 0.1052], ["Si", 0.5, 0.6667, 0.1052], ["Si", 0.5, 0.1667, 0.1052], ["Si", 0.6667, 0.5, 0.1052], ["Si", 0.8333, 0.8333, 0.1052], ["Si", 0.6667, 1.0, 0.1052], ["Si", 0.8333, 0.3333, 0.1052], ["Si", 0.0, 0.6667, 0.1052], ["Si", 0.0, 0.1667, 0.1052], ["C", 0.1667, 0.6667, 0.1184], ["C", 0.3333, 0.0, 0.1184], ["C", 0.1667, 0.1667, 0.1184], ["C", 0.3333, 0.5, 0.1184], ["C", 0.5, 0.8333, 0.1184], ["C", 0.5, 0.3333, 0.1184], ["C", 0.6667, 0.6667, 0.1184], ["C", 0.8333, 0.0, 0.1184], ["C", 0.6667, 0.1667, 0.1184], ["C", 0.8333, 0.5, 0.1184], ["C", 0.0, 0.8333, 0.1184], ["C", 0.0, 0.3333, 0.1184], ["Si", 0.1667, 0.6667, 0.1578], ["Si", 0.3333, 0.0, 0.1578], ["Si", 0.1667, 0.1667, 0.1578], ["Si", 0.3333, 0.5, 0.1578], ["Si", 0.5, 0.8333, 0.1578], ["Si", 0.5, 0.3333, 0.1578], ["Si", 0.6667, 0.6667, 0.1578], ["Si", 0.8333, 0.0, 0.1578], ["Si", 0.6667, 0.1667, 0.1578], ["Si", 0.8333, 0.5, 0.1578], ["Si", 0.0, 0.8333, 0.1578], ["Si", 0.0, 0.3333, 0.1578], ["C", 1.0, 0.5, 0.1708], ["C", 0.1667, 0.8333, 0.1708], ["C", 0.0, 0.0, 0.1708], ["C", 0.1667, 0.3333, 0.1708], ["C", 0.3333, 0.6667, 0.1708], ["C", 0.3333, 0.1667, 0.1708], ["C", 0.5, 0.5, 0.1708], ["C", 0.6667, 0.8333, 0.1708], ["C", 0.5, 1.0, 0.1708], ["C", 0.6667, 0.3333, 0.1708], ["C", 0.8333, 0.6667, 0.1708], ["C", 0.8333, 0.1667, 0.1708], ["Si", 1.0, 0.5, 0.2104], ["Si", 0.1667, 0.8333, 0.2104], ["Si", 0.0, 0.0, 0.2104], ["Si", 0.1667, 0.3333, 0.2104], ["Si", 0.3333, 0.6667, 0.2104], ["Si", 0.3333, 0.1667, 0.2104], ["Si", 0.5, 0.5, 0.2104], ["Si", 0.6667, 0.8333, 0.2104], ["Si", 0.5, 1.0, 0.2104], ["Si", 0.6667, 0.3333, 0.2104], ["Si", 0.8333, 0.6667, 0.2104], ["Si", 0.8333, 0.1667, 0.2104], ["C", 0.1667, 0.6667, 0.2236], ["C", 0.3333, 0.0, 0.2236], ["C", 0.1667, 0.1667, 0.2236], ["C", 0.3333, 0.5, 0.2236], ["C", 0.5, 0.8333, 0.2236], ["C", 0.5, 0.3333, 0.2236], ["C", 0.6667, 0.6667, 0.2236], ["C", 0.8333, 0.0, 0.2236], ["C", 0.6667, 0.1667, 0.2236], ["C", 0.8333, 0.5, 0.2236], ["C", 0.0, 0.8333, 0.2236], ["C", 0.0, 0.3333, 0.2236], ["H", 0.1667, 0.6667, 0.2459], ["H", 0.3333, 0.0, 0.2459], ["H", 0.1667, 0.1667, 0.2459], ["H", 0.3333, 0.5, 0.2459], ["H", 0.5, 0.8333, 0.2459], ["H", 0.5, 0.3333, 0.2459], ["H", 0.6667, 0.6667, 0.2459], ["H", 0.8333, 0.0, 0.2459], ["H", 0.6667, 0.1667, 0.2459], ["H", 0.8333, 0.5, 0.2459], ["H", 0.0, 0.8333, 0.2459], ["H", 0.0, 0.3333, 0.2459], ["Ba", 0.9176, 0.73, 0.7458], ["Lu", 0.5909, 0.2848, 0.692], ["O", 0.1832, 0.7542, 0.7206], ["O", 0.1603, 0.8304, 0.6073], ["O", 0.462, 0.9467, 0.9081], ["Ba", 0.0317, 0.2085, 0.6456], ["O", 0.799, 0.5607, 0.9063], ["O", 0.1658, 0.8379, 0.9646], ["O", 0.6345, 0.3077, 0.9677], ["Lu", 0.1974, 0.2225, 0.7206], ["O", 0.5352, 0.1727, 0.7317], ["O", 0.1735, 0.5704, 0.7899], ["O", 0.792, 0.3294, 0.6662], ["Lu", 0.1671, 0.6108, 0.8737], ["Lu", 0.6861, 0.1533, 0.6364], ["O", 0.8281, 0.6743, 0.6078], ["O", 0.3959, 0.323, 0.6931], ["O", 0.5029, 0.5132, 0.7499], ["O", 0.1454, 0.2497, 0.7664], ["Lu", 0.2955, 0.7962, 0.9377], ["O", 0.313, 0.1165, 0.9078], ["O", 0.7711, 0.5303, 0.782], ["O", 0.6695, 0.3331, 0.608], ["Lu", 0.8021, 0.9457, 0.6945], ["O", 0.0035, 0.6782, 0.6572], ["O", 0.8545, 0.203, 0.9664], ["O", 0.9965, 0.5138, 0.9653], ["O", 0.9897, 0.5031, 0.6083], ["Lu", 0.931, 0.1286, 0.7888], ["Ba", 0.2108, 0.0641, 0.7954], ["Lu", 0.6106, 0.7768, 0.7581], ["Lu", 0.7992, 0.4769, 0.9467], ["O", 0.6632, 0.347, 0.8429], ["Lu", 0.1756, 0.1516, 0.9412], ["O", 0.4815, 0.8355, 0.7339], ["Lu", 0.2871, 0.4864, 0.7664], ["O", 0.7276, 0.7649, 0.7233], ["O", 0.1914, 0.3419, 0.6078], ["Ba", 0.9776, 0.4143, 0.7068], ["O", 0.3521, 0.6223, 0.8516], ["Ba", 0.8361, 0.11, 0.858], ["O", 0.476, 0.2696, 0.7931], ["Ba", 0.7453, 0.0283, 0.9312], ["O", 0.5103, 0.958, 0.8495], ["O", 0.046, 0.1595, 0.9058], ["Ba", 0.5896, 0.5262, 0.8174], ["O", 0.3016, 0.8276, 0.6651], ["Ba", 0.0565, 0.388, 0.9291], ["O", 0.9696, 0.4113, 0.8706], ["Lu", 0.5438, 0.1422, 0.819], ["Lu", 0.4928, 0.1462, 0.9362], ["O", 0.7231, 0.4766, 0.7182], ["O", 0.1943, 0.0169, 0.7284], ["O", 0.5169, 0.696, 0.6809], ["O", 0.6514, 0.8189, 0.9653], ["Ba", 0.2401, 0.2521, 0.8661], ["Lu", 0.5965, 0.3762, 0.756], ["Lu", 0.5001, 0.6455, 0.9415], ["Lu", 0.8105, 0.5024, 0.6385], ["O", 0.5145, 0.9971, 0.607], ["O", 0.7309, 0.0104, 0.6591], ["Ba", 0.9429, 0.8185, 0.919], ["Lu", 0.9913, 0.8549, 0.6338], ["O", 0.4873, 0.9859, 0.9646], ["O", 0.3401, 0.1082, 0.8434], ["Lu", 0.3269, 0.6828, 0.6989], ["O", 0.6793, 0.8091, 0.8965], ["O", 0.7076, 0.262, 0.9157], ["O", 0.9977, 0.998, 0.9641], ["Lu", 0.4346, 0.3312, 0.6388], ["O", 0.9886, 0.1541, 0.7047], ["O", 0.1656, 0.5098, 0.6697], ["O", 0.029, 0.129, 0.8269], ["O", 0.1583, 0.7649, 0.9018], ["O", 0.3387, 0.678, 0.6071], ["O", 0.5047, 0.4982, 0.6074], ["Lu", 0.5723, 0.558, 0.702], ["O", 0.1895, 0.7619, 0.8441], ["Lu", 0.1667, 0.6354, 0.6369], ["O", 0.7809, 0.1846, 0.8076], ["Lu", 0.3404, 0.748, 0.8131], ["O", 0.1864, 0.0227, 0.6551], ["O", 0.3385, 0.6602, 0.9658], ["Lu", 0.7685, 0.3938, 0.8809], ["O", 0.2424, 0.4816, 0.7246], ["O", 0.3352, 0.6336, 0.91], ["O", 0.1796, 0.3242, 0.9649], ["O", 0.8383, 0.1705, 0.6064], ["Ba", 0.5858, 0.7544, 0.6325], ["Lu", 0.3741, 0.9536, 0.7431], ["O", 0.6288, 0.4862, 0.6614], ["Lu", 0.3402, 0.9899, 0.6335], ["O", 0.3436, 0.1652, 0.6065], ["Lu", 0.4949, 0.7918, 0.8797], ["O", 0.9824, 0.0018, 0.6061], ["O", 0.9164, 0.8646, 0.6748], ["O", 0.5023, 0.1742, 0.6538], ["O", 0.3856, 0.9483, 0.7885], ["O", 0.4996, 0.4906, 0.9656], ["Ba", 0.9302, 0.4721, 0.8119], ["O", 0.4711, 0.6674, 0.7929], ["Lu", 0.1339, 0.8676, 0.6884], ["Lu", 0.3203, 0.9588, 0.8739], ["O", 0.8205, 0.9156, 0.7767], ["O", 0.3433, 0.1619, 0.9664], ["O", 0.8249, 0.6649, 0.9652]]}, "definitions": "The barrier for holes is the channel's valence edge less the insulator's, and that for electrons is the insulator's conduction edge less the channel's. By our own rule, the glass's valence edge passes over one filled level for every 20 anions, which in oxides usually puts it 0.2 to 0.7 eV under the highest, and with nitrogen can put it further. Its conduction edge passes over up to as many empty levels that are spread over fewer than ten atoms.", "run_times": ["r²SCAN and HSE06 on the channel's crystal (8 atoms): 8 s on 16 vCPUs (Intel Xeon).", "melt, quench and vibrations of the glass with PET-MAD, 6 runs (94 atoms): 1,354 to 1,436 s each on 4 vCPUs (AMD EPYC).", "r²SCAN relaxation of the glass in the DFT code, 6 runs (94 atoms): 343 to 1,235 s each on 16 vCPUs (AMD EPYC, Intel Xeon).", "levels of the glass in the DFT code, once with HSE06 and twice with dielectric-dependent PBE0, 6 runs (94 atoms): 731 to 1,010 s each on 16 vCPUs (Intel Xeon).", "melt and quench of the insulator on the channel with PET-MAD, 10 runs (274 atoms): 994 to 2,173 s each on 16 vCPUs (AMD EPYC).", "r²SCAN relaxation of the stack in the DFT code, 10 runs (370 atoms): 342 to 530 s each on 16 vCPUs (AMD EPYC, Intel Xeon)."]}